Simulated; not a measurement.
{"formula": "Ba4Zn3Ge5", "space_group": "P-6m2", "property": "plasma frequency and Fermi velocity", "method": {"name": "r²SCAN", "program": "The DFT code and BoltzTraP2 26.3.1", "known_error": "In our tests on 28 metals, its plasma frequencies missed the measured ones by 13% in the median and were mostly too high, most of all in the magnets Fe and FeSn, at 1.7 and 2.6 times the measured."}, "notes": ["BoltzTraP2 interpolated the bands from 340 irreducible k-points. The sums over the Fermi surface are at 300 K, without spin–orbit coupling. The plasma frequency is Drude's, unscreened. All electrons are taken to have one mean free path λ, which isn't calculated. Correlations that make electrons heavier are left out."], "values": {"plasma_frequency_eV": 2.97, "rms_fermi_velocity_1e5_m_per_s": 6.21, "resistivity_times_mean_free_path_1e-16_ohm_m2": 36.9, "lowest_plasma_frequency_eV": 0.21, "highest_plasma_frequency_eV": 3.63, "resistivity_times_mean_free_path_along_best_axis_1e-16_ohm_m2": 24.7, "resistivity_times_mean_free_path_along_worst_axis_1e-16_ohm_m2": null}, "structure": {"cell": {"a": 4.429, "c": 19.649}, "sites": [["Ba", "2g", 0, 0, 0.1247], ["Ba", "2g", 0, 0, 0.3729], ["Zn", "1c", "1/3", "2/3", 0], ["Zn", "2i", "2/3", "1/3", 0.2502], ["Ge", "1d", "1/3", "2/3", 0.5], ["Ge", "1e", "2/3", "1/3", 0], ["Ge", "1f", "2/3", "1/3", 0.5], ["Ge", "2h", "1/3", "2/3", 0.2475]], "relaxed_in": "r²SCAN", "starting_structure": "a calculated one, made by putting other elements into a structure from the Materials Project or the Crystallography Open Database and relaxing it with the learned potential PET-OMat"}, "ground_state": {"method": "r²SCAN", "program": "dft", "energy_above_hull_meV_per_atom": 33, "magnetic_order": "none"}, "notes_on_the_results": {"notes": ["The plasma frequency is 3.63 eV in the ab plane and 0.21 along c, with a root mean square of 2.97. On their own k-mesh, these sums have 0.24 states per eV and atom at the Fermi level.", "The resistivity times λ is 24.7 × 10⁻¹⁶ Ω m² in the ab plane and 2500 along c, with a harmonic mean of 36.9. A product of over 999 isn't given as a value, since it is only rough, and the k-mesh's noise can make it far too low."]}, "run_times": {"this_property": ["r²SCAN single point with band energies (12 atoms, 162 k-points, bands at 32 k-points): 29 s on 4 vCPUs (AMD EPYC).", "r²SCAN single point with band energies, 6 runs (12 atoms, 162 k-points): from 13 s (bands at 81 k-points) to 54 s (bands at 320 k-points) on 16 vCPUs (AMD EPYC), summing to 3.6 min.", "BoltzTraP2, band interpolation and Boltzmann transport, 4 runs (12 atoms, 9 bands): from 4 s (32 irreducible k-points) to 6 s (340 irreducible k-points) on 4 vCPUs (AMD EPYC), summing to 19 s.", "Together these used 60 vCPU-minutes."]}}